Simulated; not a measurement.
{"formula": "Ti2FeCo3", "space_group": "P-3m1", "property": "magnetic ground state among collinear orders", "method": {"name": "r²SCAN", "program": "dft", "known_error": "On metals of V to Ni other than oxides and halides in our tests, it told rightly whether a magnet has a net moment or is an antiferromagnet in 82 of 96, made strong magnets' net moments 14% too large on average, and gave moments to 13 of 22 that have no magnetic order. Its competing phases and elements may have used any of our builds. Put on one zero, their energies agreed within 0.13 meV per atom in nine of ten, but about one magnetic run in fifty ended in another state."}, "notes": ["The moments are spins alone, and a site's is that within a sphere whose radius is about 0.4 of its atom's shortest bond.", "A label such as Co1 counts that element's sites, in the structure's order.", "The polarisation is averaged over about 0.1 eV.", "Moments that are too large can reverse the polarisation's sign, as they do in iron.", "r²SCAN puts the magnetic metals Cr, Fe and Co too low in energy beside many of their compounds, so one that has been made can seem unstable, most of all where that element is among its competing phases.", "In our tests r²SCAN made most magnetic metals' net moments too large, a few by over half. A weak moment can be several times too large, and even a large one may not be real."], "caution": "Some of these results are doubtful; see the notes after them.", "values": {"magnetic_order": "ferromagnetic", "kind_of_order_is_decided_in_this_method": true, "net_moment_μB_per_formula_unit": 6.61, "magnetisation_T": 1.01, "site_moments_μB": {"Ti": -0.26, "Fe": 3.21, "Co1": 1.54, "Co2": 1.57}, "spin_polarisation_at_fermi_level_percent": 56, "list_of_orders": [{"order": "parallel spins", "energy_meV_per_magnetic_atom": 0}, {"order": "spins opposed in half of the Co1–Fe pairs at 2.54 Å, none of the Co2–Fe pairs at 2.55 Å and half of the Co1–Co2 pairs at 2.93 Å", "energy_meV_per_magnetic_atom": 91}, {"order": "spins opposed in none of the Co1–Fe pairs at 2.54 Å, 1/3 of the Co2–Fe pairs at 2.55 Å and 1/3 of the Co1–Co2 pairs at 2.93 Å", "energy_meV_per_magnetic_atom": 145}]}, "structure": {"cell": {"a": 4.156, "c": 5.078}, "sites": [["Ti", "2d", "1/3", "2/3", 0.3238], ["Fe", "1a", 0, 0, 0], ["Co", "1b", 0, 0, 0.5], ["Co", "2d", "1/3", "2/3", 0.8323]], "relaxed_in": "r²SCAN", "starting_structure": "a calculated one from the Alexandria database"}, "ground_state": {"method": "r²SCAN", "program": "dft", "energy_above_hull_meV_per_atom": 20}, "notes_on_the_results": {"notes": ["By their coarse meshes of k-points, the list's energies can be several meV off.", "The opposed moments on Ti are too small to count in the order's name, and over 0.5 μB they would make it ferrimagnetic.", "This is the lowest state found from 12 collinear starts. The list's distances and energies, per Fe or Co atom, are from rougher runs with fewer k-points, on the structure relaxed from parallel spins. With the two compared states relaxed and with the full k-points, the best other state lies 90 meV per Fe or Co atom higher. The list leaves out further states, from +200 up."]}}